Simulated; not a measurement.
{"formula": "Ag2CdSnS4", "space_group": "Pc", "property": "band gap under pressure", "method": {"name": "r²SCAN+rVV10, from cells of slightly less and more volume with the shape and atoms relaxed, at 0 K", "program": "dft", "known_error": "In our tests of r²SCAN on nine mostly stiff crystals without moments, the gap's dE/d ln V was on average 1.0 eV from the measured one and its dE/dP 7 meV per GPa, though a soft crystal's error per GPa can be many times that."}, "notes": ["The slopes leave out spin–orbit coupling, which can change them.", "The remaining notes are on the crystal's structure and ground state.", "r²SCAN+rVV10 puts Cu's and Ag's filled d levels too high, so such a compound's gap is typically 0.6 to 1.1 eV too narrow, and can close."], "values": {"gap_slope_with_pressure_meV_per_GPa": 18.2, "gap_slope_with_log_volume_eV": -1.07, "least_direct_gap_slope_with_log_volume_eV": -1.07, "hydrostatic_bulk_modulus_GPa": 59.0}, "structure": {"cell": {"a": 6.73, "b": 7.037, "c": 10.608, "beta": 129.5}, "sites": [["Ag", "2a", 0, 0.1566, 0], ["Ag", "2a", 0.2629, 0.3293, 0.7515], ["Cd", "2a", 0.7474, 0.324, 0.2448], ["Sn", "2a", 0.4981, 0.1742, 0.4981], ["S", "2a", 0.1353, 0.3306, 0.2552], ["S", "2a", 0.3736, 0.1474, 0.9961], ["S", "2a", 0.6271, 0.3324, 0.7421], ["S", "2a", 0.8579, 0.1781, 0.5]], "relaxed_in": "r²SCAN+rVV10", "starting_structure": "a calculated one from the Open Quantum Materials Database"}, "ground_state": {"method": "r²SCAN+rVV10", "program": "dft", "energy_above_hull_meV_per_atom": 6, "band_gap_eV": 0.89, "band_gap_with_spin_orbit_eV": 0.87, "magnetic_order": "none"}, "notes_on_the_results": {"notes": ["With 2% less and more volume (steps of 0.02 in ln V), and the shape and atoms relaxed, the pressure changes by +1.24 and −1.12 GPa, which is a bulk modulus of 59.0 GPa. Each 1% of volume changes a by 0.26%, b by 0.34% and c by 0.33%, and the angles too.", "The r²SCAN+rVV10 gap changes by +23 meV when squeezed and by −20 meV when stretched, so dE/d ln V is −1.07 eV and dE/dP is 18.2 meV per GPa.", "The gap stays direct, so the least direct gap has nearly the same slope."]}, "run_times": {"this_property": ["r²SCAN+rVV10 relaxation in a fixed cell, 7 runs (16 atoms, 96 k-points): from 24 s (2 steps) to 48 s (5 steps) on 16 vCPUs (AMD EPYC), summing to 4.5 min.", "r²SCAN+rVV10 single point with band energies, 3 runs (16 atoms): from 17 s (60 k-points, bands at 38 k-points) to 23 s (72 k-points, bands at 56 k-points) on 16 vCPUs (AMD EPYC), summing to 58 s.", "Together these used 87 vCPU-minutes."]}}